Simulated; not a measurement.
{"formula": "Au6Zn2In", "space_group": "C2/m", "property": "orbital make-up of the electronic states", "method": {"name": "r²SCAN, with Löwdin's projections of the states", "program": "our DFT code", "known_error": "In our tests on 61 crystals, our DFT code and VASP agreed within 0.05 eV on a centre and 1 point on a share nine times in ten, but another choice of orbitals often changes a share by 10 to 60% of itself, and typically moves a centre by 0.1 eV, or by 0.3 for an early metal's d and 0.7 for a metal's p."}, "notes": ["Our DFT code projects the states on free atoms' orbitals, made orthogonal by Löwdin's method, and our own script averages over energy, so counts and shares are approximate.", "A shell's centre is the mean energy of the middle 80% of its filled states, over all its element's atoms, and its marks are the means around their 10% and 90% points. Its count includes its share of the bonds, so a formally empty shell has one too.", "In our tests against measurement (in arXiv:1505.05245 and arXiv:2007.11150), r²SCAN put the d states of Zn and Cd 1.6 to 3.2 eV too high.", "Energies are from the Fermi level, and states are counted down to −12 eV, or −17 for Zn 3d, In 5s and In 5p. A shell may have gaps between its marks, so its centre is a mean and needn't be a level. Weight in a distant band can pull a mark far out, and the centre too.", "Densities of states are of both spins, and are converged to about 5%, except beside narrow peaks and in dips. Those at the Fermi level are averaged over about 0.1 eV, so beside a steep edge they take in its tail.", "These states are calculated without spin–orbit coupling, which would split Au 5d and In 5p."], "caution": "Some of these results are doubtful; see the notes after them.", "structure": {"cell": {"a": 11.937, "b": 4.315, "c": 8.025, "beta": 123.52}, "sites": [["Au", "4i", 0.0746, 0, 0.4134], ["Au", "4i", 0.2729, 0, 0.3424], ["Au", "4i", 0.4242, 0, 0.1576], ["Zn", "4i", 0.201, 0, 0.8163], ["In", "2a", 0, 0, 0]], "relaxed_in": "r²SCAN", "starting_structure": "a calculated one from the Alexandria database"}, "values": {"filled_shells": {"Au 5d": {"electrons_per_atom": 9.7, "centre_eV": -4.53, "lower_mark_eV": -6.2, "upper_mark_eV": -2.9}, "Zn 3d": {"electrons_per_atom": 10.0, "centre_eV": -7.58, "lower_mark_eV": -7.8, "upper_mark_eV": -6.4}, "In 5s": {"electrons_per_atom": 1.4, "centre_eV": -5.69, "lower_mark_eV": -8.6, "upper_mark_eV": -1.2}, "In 5p": {"electrons_per_atom": 2.4, "centre_eV": -3.62, "lower_mark_eV": -7.2, "upper_mark_eV": -0.5}}, "states_at_the_fermi_level_per_eV_per_atom": 0.28, "mean_states_per_eV_per_atom_in_ranges_from_the_fermi_level": {"−1.5 to 0 eV": 0.29, "−0.3 to 0 eV": 0.3, "0 to 0.3 eV": 0.29, "0 to 1.5 eV": 0.29}, "shares_at_the_fermi_level_percent": {"In 5p": 17, "Au 5d": 17, "In 5s": 5, "Zn 3d": 1, "the rest": 61}, "states_at_the_fermi_level_per_eV_per_atom_of_its_element": {"Au 5d": 0.071, "Zn 3d": 0.007, "In 5s": 0.12, "In 5p": 0.45}}, "ground_state": {"method": "r²SCAN", "program": "our DFT code", "energy_above_hull_meV_per_atom": 81, "magnetic_order": "none"}, "notes_on_the_results": {"notes": ["Within 1.5 eV of the Fermi level the density of states, per eV and atom and averaged over about 0.1 eV, is highest (0.30) at the lower end of that range. Within 1.5 eV of the Fermi level it is lowest (0.27) at −1.20 eV.", "The rest of the states lies in shells that aren't named, such as most elements' outer s, or in no orbital, as between the atoms. At the Fermi level it is so large that the named shells are a poor description. Most metals' empty p shells aren't projected on, so their neighbours' counts and shares take in part of that weight."]}, "run_times": {"this_property": ["Our DFT code, r²SCAN single point with density of states (9 atoms, 9×9×9 k-mesh, 17×17×17 k-mesh for the density of states): 54 s on 16 vCPUs (AMD EPYC)."]}}